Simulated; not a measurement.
{"formula": "PtAuSn4", "space_group": "P4/mmm", "property": "optical response and colour of a metal", "method": {"name": "r²SCAN", "program": "dft", "known_error": "In our tests on 21 metals, its reflectance near 633 nm missed the measured one by 4 percentage points in the median, but by 19 to 28 in copper, TiN and AuAl₂, and in an earlier test by 38 in VN."}, "notes": ["The spectrum is that of independent particles, without local fields or spin–orbit coupling. The free electrons' damping isn't calculated, but taken as 0.1 eV. The transitions between bands are smeared by 0.1 eV, and their lifetimes, which would smooth peaks and dips, are left out.", "A reflectance is a flat surface's at normal incidence, and the colour is that of its mirror reflection in daylight. They and ε are means over polarisations. The film is free-standing and has that mean ε, and the sunlight is AM1.5G. The sphere is far smaller than the wavelength, and a value for a range is a mean over photon energy. The dip is the lowest clear local minimum from 390 to 750 nm, and its place is only rough.", "The lowest plasmon is taken as the first energy at which ε₁ rises through zero with an ε₂ under 2, or under 5 if that zero is sharp. The strongest peak of energy loss can lie far higher. Over 8 eV ε₁ often grazes zero, so the plasmon can be many eV wide, and another zero could have counted. Its energy hasn't been tested against measurement.", "The remaining notes are on the crystal's structure and ground state.", "r²SCAN puts grey tin, the reference for Sn, about 0.1 eV per atom too far below white tin, the metal (against the real difference in Mehl et al., arXiv:2010.07168). So a metal's formation energy can be about 0.1 eV too high for each Sn atom, as our fit to measured intermetallics also finds, with a wide scatter. That changes its energy above the hull only where elemental Sn is a competing phase."], "values": {"unscreened_plasma_energy_of_free_electrons_eV": 6.01, "least_unscreened_plasma_energy_over_polarisations_eV": 5.69, "polarisation_of_plasmon_and_onset": "along c", "lowest_plasmon_eV": 13.36, "interband_onset_eV": null, "reflectance_percent": {"450 nm": 55, "550 nm": 68, "633 nm": 72, "650 nm": 72}, "permittivity_at_633_nm": {"ε1": -17, "ε2": 24}, "dip_in_reflectance": {"wavelength_nm": 420, "reflectance_percent": 52}, "interband_ε2": {"0.5 eV": 76, "0.75 eV": 37, "1 eV": 32, "1.25 eV": 33, "1.5 eV": 31, "2 eV": 22, "3 eV": 14, "5 eV": 6.9}, "plasmonic_quality_−ε1/ε2_at_633_nm": 0.71, "colour_CIELAB": {"L*": 86, "a*": 0, "b*": 11, "C*": 11}, "sunlight_absorbed_by_an_opaque_piece_percent": 31, "daylight_through_a_10_nm_film_percent": 23, "width_of_hyperbolic_range_eV": 0.0, "absorption_of_a_small_sphere_in_water_um2_per_um3": {"400 to 700 nm": 16, "700 to 1350 nm": 3.9}, "mean_interband_ε2_from_800_to_2500_nm": 37}, "structure": {"cell": {"a": 4.651, "c": 6.663}, "sites": [["Pt", "1a", 0, 0, 0], ["Au", "1d", 0.5, 0.5, 0.5], ["Sn", "4i", 0, 0.5, 0.2416]], "relaxed_in": "r²SCAN", "starting_structure": "a calculated one from the Alexandria database"}, "ground_state": {"method": "r²SCAN", "program": "dft", "energy_above_hull_meV_per_atom": 42, "magnetic_order": "none"}, "notes_on_the_results": {"notes": ["The free electrons' plasma energy is 6.01 eV (5.7 across c and 6.6 along c). The plasmon is given for light polarised along c, where the crystal conducts best. With the transitions between bands, the lowest plasmon lies at 13.36 eV, where that polarisation's ε₁ rises through zero and ε₂, with the free electrons' part, is 0.74.", "Up to 8 eV, the mean ε₂ of the transitions between bands has a local peak of 18 at 3.3 eV. For light polarised along c, the ε₂ of the transitions between bands is already over 1 at 0.3 eV, the lowest energy that is looked at, so no onset is given. A clear window, in which it stays under 1 just above the plasmon, is looked for only where the plasmon lies under 5 eV.", "Between 0.5 and 5 eV, a small sphere of it in water absorbs with its most prominent peak at 2.87 eV, where its cross-section for each volume is 23 μm² per μm³ and ε is −2.6 + 13i for the polarisation that absorbs most. By 5 eV that cross-section has risen further, to 78. The sphere's plasmon needs ε₁ near −3.5 and a small ε₂."]}, "run_times": {"this_property": ["r²SCAN single point with independent-particle optics (6 atoms, 392 k-points, 196-point k-mesh for the optics, 94 bands, k·p interpolation between the k-points): 54 s on 4 vCPUs (AMD EPYC)."]}}